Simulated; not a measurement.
{"formula": "ScIr2", "space_group": "Fd-3m", "property": "Mössbauer parameters", "of": {"nucleus": "193Ir"}, "method": {"name": "r²SCAN", "program": "dft", "known_error": "These runs use's own PAW data, which differ from the ground state's."}, "notes": ["Spin–orbit coupling is left out, which can move the gradients at and beside Ir. In our tests it moved some heavy elements' by next to nothing, and Bi's in Bi₂Se₃ by over half.", "The remaining notes are on the crystal's structure and ground state.", "A real form can lie above another if it is made at high pressure or temperature. DFT can also misrank two forms, as r²SCAN puts rutile above anatase, and hcp Co above bcc."], "caution": "The crystal's structure or ground state is in some doubt; see the notes after the results.", "structure": {"origin_choice": 2, "cell": {"a": 7.359}, "sites": [["Sc", "8a", 0.125, 0.125, 0.125], ["Ir", "16d", 0.5, 0.5, 0.5]], "relaxed_in": "r²SCAN", "starting_structure": "a measured one from the Crystallography Open Database"}, "values": {"sites": {"Ir": {"isomer_shift_mm_per_s": 1.14, "quadrupole_splitting_mm_per_s": -3.48, "Vzz_1e21_V_per_m2": -22.6, "asymmetry": 0, "Vzz_axis": "along ⟨111⟩"}}}, "ground_state": {"method": "r²SCAN", "program": "dft", "energy_above_hull_meV_per_atom": 37, "magnetic_order": "none"}, "notes_on_the_results": {"notes": ["The parameters are for atoms at rest. Velocities are for the γ ray of 73 keV. The splitting has the sign of eQVzz, for the ground level's tabulated quadrupole moment Q of +751 mb (Stone, IAEA, INDC(NDS)-0833, 2021).", "By Löwdin's projections in the DFT code, Ir's d orbitals hold 8.00 electrons, and dxy + dx²−y² − (dxz + dyz)/2 − dz² is +0.25, with z along the axis of Vzz. These counts move charge from anions to cations, so they compare only between sites with like neighbours, and to about 0.03 electron. A positive imbalance makes Vzz more positive, but uneven p orbitals, which aren't counted, often outweigh it.", "The isomer shift is against Ir metal, from the density at the nucleus by a straight line that is fitted to the measured shifts of 7 sites. So few sites make the known error itself unsure, and five of them are complex ions, which we calculated in salts of our own choice.", "The remaining notes are on the crystal's structure and ground state.", "The crystal lies 37 meV per atom above another structure of this formula, one from OQMD in space group P6_3/mmc."]}, "run_times": {"this_property": ["r²SCAN single point with electric field gradients (6 atoms, 16×16×16 k-mesh): 23 s on 4 vCPUs (Intel Xeon).", "r²SCAN single point with electric field gradients on a coarser k-mesh as a check (6 atoms, 12×12×12 k-mesh): 10 s on 4 vCPUs (Intel Xeon).", "r²SCAN single point (6 atoms, 1,024 k-points): 7 s on 4 vCPUs (AMD EPYC).", "Together these used 2.7 vCPU-minutes."]}}